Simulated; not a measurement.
{"fragment": "CH2", "formula": "CH2", "covered_by": "CH3*, 7 in the cell, or 7.7 a nm²", "face": "CoAl(110)", "about": "Part of a network of reactions for the thermal atomic layer deposition of CoAl on itself. The slab was cut from the crystal at rev-vdW-DF2's lattice (a = 2.839 Å), and is 6.2 Å thick, with its lowest 50% of atoms held and Al and Co outermost. It's the face that NiAl and RhAl have lowest in rev-vdW-DF2, and its surface energy is 5% above that of CoAl's own lowest, (210), at the middle of the film's range of chemical potentials. In rev-vdW-DF2's tests of this slab with Cl, CO and an adatom, a finer k-mesh than the energies' moved an energy of adsorption by up to 0.02 eV (0.8%), a wider cell (where the site was the same) by 0.006 eV (0.3%), and more held layers by 0.04 eV (1.9%), where the percentages are of those energies' mean size. The clean slab has no moment in rev-vdW-DF2, but r²SCAN+rVV10 has a magnetic state that is 41 meV an atom lower, which isn't used.", "method": "Plane-wave PAW DFT in our DFT code. rev-vdW-DF2 made the structures and vibrations, from starts that learned potentials proposed, and r²SCAN+rVV10, optB88-vdW and RPBE are single points on those structures. optB88-vdW is close kin to rev-vdW-DF2, so their agreement shows little. RPBE has no dispersion, so it binds large fragments too weakly, to the slab and to each other. A star marks what is adsorbed. Energies are electronic, with no zero-point energy unless they say so. PET-MAD ran with D3 dispersion. The slab is Al32Co32, with its lowest 32 atoms held, in a cell of 0.91 nm² by 22.5 Å, with a dipole correction. Its k-mesh is 2×2 shifted for structures and 3×3 shifted for energies, which are extrapolated from a Gaussian smearing of 0.2 eV. Each energy had a search for lower electronic states. rev-vdW-DF2's also tested for a magnet, and the other methods have spin only where it found one. In a bond or a structure the slab's atoms are marked (s) and the layer's (l), and z is from the slab's highest atom under the layer alone. Atoms count as bonded within 1.22 times the sum of their covalent radii plus 0.1 Å, and hollows of different stacking aren't told apart. Wavenumbers are with the slab held still, so by the reduced mass the stretch of a bond to one of its atoms is too low, by up to about half where that atom is much the lighter. The layer is held still too, so the stretch of a heavy atom's bond to one of its light atoms can be several times too low. The layer's copies are spectators, and whatever the equation names is added to them. Every structure has that same count, which stay whole on the slab but are arranged anew, and its energy is taken against the layer alone, as its own search arranged it, which needn't be the lowest way. What is added can squeeze the spectators into the rest of a small cell, which can cost more than on a wide face at this coverage. Only a metal atom that is added, bare or in a complex, may bond to spectators, and not if one of its ligands is their like. Any other bond to one counts as another species, and so as another step. Whether such a layer would form, or last at a process's temperature, isn't tested here.", "the_layer_alone_in_rev-vdW-DF2": {"copies_by_their_bonds": {"C to 1 Al and 1 Co": 4, "C to 1 Co": 2, "C to 1 Al and 2 Co": 1}}, "known_errors": ["Against 9 binding energies of H, O and small molecules on Ru, Rh and Ir, derived from measurements, the mean absolute error was 0.33 eV (29% of the mean size) in rev-vdW-DF2, 0.49 (43%) in r²SCAN+rVV10, 0.33 (29%) in optB88-vdW and 0.29 (25%) in RPBE. In rev-vdW-DF2, all of them were too strong. RPBE's error is mostly that of NH₃ and two alkanes, which it binds too weakly or not at all. In rev-vdW-DF2, 7 differences between them of over 0.2 eV (0.61 on average) were 25% off, and 100% had the right sign. So rev-vdW-DF2 missed our pass mark (0.2 eV and 25%, with differences under 50% off and 85% right in sign). Trends between faces are barely tested. No measured case had a halogen, a precursor or a large ligand, or was on Mo or a compound.", "That check is of clean faces. Among spectators only two values were checked, water's binding among O on Ru and CO's barrier to burning among O on Rh (with 0.44 of a layer, against the measured 0.5), and the mean absolute error was 0.18 eV (20% of the mean size) in rev-vdW-DF2, 0.33 (37%) in r²SCAN+rVV10, 0.18 (21%) in optB88-vdW and 0.27 (30%) in RPBE. These are too few for a pass.", "A lower arrangement may exist. A fragment that is no step's reactant has seldom had such a start.", "Of 161 random states and tops on covered faces, a search twice as long from another seed found one lower by over 0.1 eV for 29 (18%), by 1.12 eV at most, and only a higher one for 25. It found one for 1 of the 2 that had none.", "In 14 random cases with no spin in the narrower cells, VASP's r²SCAN+rVV10 gave the saddles' heights over their two ends within 0.008 eV of this program's on average (1.0% of their mean size), and 0.04 eV at worst."], "search": "The learned potential PET-MAD relaxed 72 starts, and then 32 changes to the lowest. Some were set aside, as a spectator broke up (21 starts). Another learned potential relaxed the lowest again. DFT relaxed 5 of the proposed structures.", "reaction": "CH4(g) → CH2* + H2(g)", "its_energy_eV": {"covered": {"rev-vdW-DF2": 1.79, "r²SCAN+rVV10": 1.76, "optB88-vdW": 1.75, "RPBE": 2.27, "range": "0.52 eV, 27% of their mean size (0.04 eV without RPBE)", "signs": "agree"}, "clean": {"rev-vdW-DF2": 0.79, "r²SCAN+rVV10": 0.69, "optB88-vdW": 0.9, "RPBE": 1.26}}, "rise_from_the_clean_face_eV": {"rev-vdW-DF2": 1.0, "r²SCAN+rVV10": 1.07, "optB88-vdW": 0.85, "RPBE": 1.01, "range": "0.22 eV, 22% of their mean size (0.22 eV without RPBE)", "signs": "agree"}, "in_rev-vdW-DF2": {"bonded": "C to 2 Al and 1 Co", "bonded_on_the_clean_face": "C to 2 Al and 2 Co; H to 1 Co", "bonds_to_the_slab_Å": {"C1–Co(s)": [1.94], "C1–Al(s)": [2.12, 2.12]}, "own_bonds_Å": {"C1–H2": 1.11, "C1–H3": 1.11}, "bader_charge_e": -1.0, "bader_charges_e": {"C1": -1.07, "H2": 0.03, "H3": 0.04}, "work_function_eV": {"the_layer_alone": 4.26, "with_it": 4.31}, "moment_of_the_cell_μB": 0.03, "wavenumbers_cm-1": "226 239 359 513 601 667 1366 2879 2898", "to_the_nearest_spectators_Å": ["H2–H(l) 2.12", "H3–H(l) 2.15", "H3–C(l) 2.48"], "structure_Å": "C1 0.00 0.00 1.32; H2 0.64 0.61 1.99; H3 -0.39 -0.77 2.01; Al(s) 1.41 0.77 -0.06; Al(s) -0.25 -1.59 -0.06; Co(s) -1.05 0.75 -0.13; H(l) 2.72 0.47 2.38; H(l) 0.45 -2.72 2.38; C(l) -2.78 -1.42 1.99"}, "doubts": ["Some of these results are doubtful; see the notes after them."], "notes_on_the_results": {"doubts": ["CH2* has a moment, but r²SCAN+rVV10 would make the whole slab a magnet. So that method ran without spin, and its energy includes rev-vdW-DF2's change with spin, of -0.01 eV."]}, "run_times": ["a search for a fragment's layers with the learned potential PET-MAD (116 atoms): 4,839 s on 16 vCPUs (AMD EPYC).", "anneals by molecular dynamics, and relaxations with a learned potential, and not DFT (92 atoms): 87 s on one shared H100.", "relaxations with a learned potential, and not DFT, 2 runs (92 to 95 atoms): 2 s each on one shared H100.", "rev-vdW-DF2 relaxation of a slab in our DFT code, 9 runs (92 to 95 atoms): 47 to 114 s each on 16 vCPUs (AMD EPYC, Intel Xeon).", "rev-vdW-DF2 single point on a slab in our DFT code, with a search for lower electronic states, 5 runs (92 to 95 atoms): 17 to 1,374 s each on 16 vCPUs (AMD EPYC, Intel Xeon).", "a search for a fragment's poses with the learned potential PET-MAD (67 atoms): 125 s on 16 vCPUs (AMD EPYC).", "a search for a fragment's poses among spectators with the learned potential PET-MAD (95 atoms): 450 s on 16 vCPUs (Intel Xeon).", "r²SCAN+rVV10 single point on a slab in our DFT code, with a search for lower electronic states, 2 runs (92 to 95 atoms): 101 to 235 s each on 16 vCPUs (AMD EPYC, Intel Xeon).", "optB88-vdW single point on a slab in our DFT code, with a search for lower electronic states, 2 runs (92 to 95 atoms): 39 to 204 s each on 16 vCPUs (AMD EPYC).", "RPBE single point on a slab in our DFT code, with a search for lower electronic states, 2 runs (92 to 95 atoms): 32 to 365 s each on 16 vCPUs (AMD EPYC, Intel Xeon).", "rev-vdW-DF2 force constants of an adsorbate by finite differences in our DFT code (95 atoms): 267 s on 16 vCPUs (Intel Xeon)."]}